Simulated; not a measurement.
{"formula": "Sr2PdGa7", "space_group": "P-4m2", "property": "optical response and colour of a metal", "method": {"name": "r²SCAN", "program": "dft", "known_error": "In our tests on 21 metals, its reflectance near 633 nm missed the measured one by 4 percentage points in the median, but by 19 to 28 in copper, TiN and AuAl₂, and in an earlier test by 38 in VN."}, "notes": ["The spectrum is that of independent particles, without local fields or spin–orbit coupling. The free electrons' damping isn't calculated, but taken as 0.1 eV. The transitions between bands are smeared by 0.1 eV, and their lifetimes, which would smooth peaks and dips, are left out.", "A reflectance is a flat surface's at normal incidence, and the colour is that of its mirror reflection in daylight. They and ε are means over polarisations. The film is free-standing and has that mean ε, and the sunlight is AM1.5G. The sphere is far smaller than the wavelength, and a value for a range is a mean over photon energy.", "The lowest plasmon is taken as the first energy at which ε₁ rises through zero with an ε₂ under 2, or under 5 if that zero is sharp. The strongest peak of energy loss can lie far higher. Over 8 eV ε₁ often grazes zero, so the plasmon can be many eV wide, and another zero could have counted. Its energy hasn't been tested against measurement."], "values": {"unscreened_plasma_energy_of_free_electrons_eV": 4.94, "least_unscreened_plasma_energy_over_polarisations_eV": 3.41, "polarisation_of_plasmon_and_onset": "across c", "lowest_plasmon_eV": 12.89, "interband_onset_eV": null, "reflectance_percent": {"450 nm": 58, "550 nm": 61, "633 nm": 57, "650 nm": 56}, "permittivity_at_633_nm": {"ε1": 1.4, "ε2": 26}, "interband_ε2": {"0.5 eV": 52, "0.75 eV": 45, "1 eV": 23, "1.25 eV": 19, "1.5 eV": 16, "2 eV": 26, "3 eV": 15, "5 eV": 6.7}, "colour_CIELAB": {"L*": 82, "a*": -3, "b*": 1, "C*": 3}, "sunlight_absorbed_by_an_opaque_piece_percent": 38, "daylight_through_a_10_nm_film_percent": 18, "width_of_hyperbolic_range_eV": 0.0, "absorption_of_a_small_sphere_in_water_um2_per_um3": {"400 to 700 nm": 13, "700 to 1350 nm": 6.3}, "mean_interband_ε2_from_800_to_2500_nm": 29}, "structure": {"cell": {"a": 4.361, "c": 10.793}, "sites": [["Sr", "2g", 0, 0.5, 0.2472], ["Pd", "1a", 0, 0, 0], ["Ga", "1b", 0.5, 0.5, 0], ["Ga", "1c", 0.5, 0.5, 0.5], ["Ga", "1d", 0, 0, 0.5], ["Ga", "2g", 0, 0.5, 0.6361], ["Ga", "2g", 0, 0.5, 0.8738]], "relaxed_in": "r²SCAN", "starting_structure": "a calculated one from the Alexandria database"}, "ground_state": {"method": "r²SCAN", "program": "dft", "energy_above_hull_meV_per_atom": 22, "magnetic_order": "none"}, "notes_on_the_results": {"notes": ["The free electrons' plasma energy is 4.94 eV (5.6 across c and 3.4 along c). The plasmon is given for light polarised across c, where the crystal conducts best. That polarisation's ε₁ first rises through zero at 1.44 eV, but with an ε₂ of 14 that is too damped to count as a plasmon. The lowest zero that is sharp, or has little loss, is the plasmon at 12.89 eV.", "Up to 8 eV, the mean ε₂ of the transitions between bands has a local peak of 26 at 2.0 eV. For light polarised across c, the ε₂ of the transitions between bands is already over 1 at 0.3 eV, the lowest energy that is looked at, so no onset is given. A clear window, in which it stays under 1 just above the plasmon, is looked for only where the plasmon lies under 5 eV.", "At 633 nm, depending on the polarisation, it reflects 59% across c and 51% along c, a contrast of 8 points.", "Between 0.5 and 5 eV, a small sphere of it in water absorbs with its most prominent peak at 1.41 eV, where its cross-section for each volume is 9.4 μm² per μm³ and ε is −1.9 + 14i for the polarisation that absorbs most. By 5 eV that cross-section has risen further, to 81. The sphere's plasmon needs ε₁ near −3.5 and a small ε₂.", "From 1.44 eV to 1.67 eV, ε₁ is negative for one polarisation and positive for another, and that is the widest of several such stretches. But to count as hyperbolic it has to be larger in size than ε₂ in both, and no such range is 0.05 eV wide. Within that stretch it comes nearest at 1.52 eV, where ε is 5.0 + 15i across c and −5.0 + 21i along c."]}, "run_times": {"this_property": ["r²SCAN single point with independent-particle optics (10 atoms, 294 k-points, 147-point k-mesh for the optics, 140 bands, k·p interpolation between the k-points): 1.8 min on 4 vCPUs (AMD EPYC)."]}}